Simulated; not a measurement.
{"property": "how strain changes a hop's barrier", "host": "orthorhombic Si2N2O", "formula": "Si2N2O", "defect": "an interstitial Co", "symbol": "Co_i", "method": "Plane-wave PAW DFT, in a supercell of 160 sites with one k-point away from Γ, Gaussian smearing of 0.01 eV and no symmetry, at 0 K and without vibrations, dispersion or spin–orbit coupling. The starts are the lowest form and the highest saddle of the lowest path for long-range travel that a search with elastic bands had found in r²SCAN, without strain and with an older build. r²SCAN relaxed the atoms to 0.005 eV/Å without strain, and to 0.01 at each strain of the series. The saddle, to twice those forces, came from a minimum-mode search that tested its curvature and order once but not its ends, and was mostly followed by relaxations across that mode and our own Newton steps along it. HSE06 and PBEsol each moved the atoms again, without strain. Each method has its own lattice and elastic constants, and its cutoff's middle is 570 eV in r²SCAN, 510 eV in HSE06 and 510 eV in PBEsol. Each relaxed cell was searched for lower electronic states, with an open shell's net spin held. A strained one starts from the unstrained structure and magnetic order, so another form may come lower under strain. Dipoles come from the stress less the perfect supercell's, averaged over the defect's own symmetry. Charged formation energies have Kumagai and Oba's correction, with r²SCAN's static permittivity and its slope in the strain. Their dipoles take the band edge's own slope, in place of the program's estimated offset. A barrier is a plain difference of energies.", "known_error": "This kind missed its check against measurements. The main methods missed five measured migration volumes, all small, by 93% of their mean size on average. Only one was in a host with a gap, germanium, where r²SCAN has the right sign but over twice the size. No saddle's anisotropy was checked. A migration volume can depend on the supercell's size, mostly in oxides and Ge. In r²SCAN a larger supercell changed 13 of 77 migration volumes by over 10% and 0.5 Å³, with a median of 19% among those. Ten of them were among the 32 in oxides, and two among the five in Ge.", "definitions": "Strain and stress are positive in tension. The conventional cell's a lies along x and its b in the plane of x and y, and tensors are listed as xx, yy, zz, yz, xz and xy. The elastic dipole is minus the formation energy's slope in the strain, with the atoms' chemical potentials fixed. The relaxation volume is that energy's slope in the pressure, where 1 Å³ is 6.24 meV/GPa. It's the crystal's change of volume at a fixed number of sites. An atom's listed neighbours are only its nearest, and may leave out bonds that are over about a tenth longer. A charged defect's values depend on where its electrons go, and have the Fermi level tied to the valence band's top unless they name the conduction band. Where a strain splits either edge, dipoles and slopes take its mean. The barrier is the saddle's energy over the lowest form's, which needn't lie beside it, and leaves out the defect's formation. The migration dipole is the saddle's less the mean over the lowest form's orientations, and a positive migration volume means that pressure raises the barrier. Under biaxial strain the crystal is a film on the named plane with a free face, and under uniaxial stress a bar along the named direction with free sides, both by linear elasticity.", "notes": ["Another form lay within 0.15 eV of the lowest, and could fall below it under strain.", "This charge needn't be the stable one at a given Fermi level.", "Without strain, one such path runs only along one line, or any equivalent one, and the search found none as low that spreads further.", "All the methods share a supercell and k-point that needn't have the host's symmetry. Where an unpaired electron has nearly equal orbitals to choose from, that can pick one or turn the dipole.", "At a biaxial strain of -2% in r²SCAN, the lowest form may have changed its form, as an atom moved 0.31 Å.", "At some strains the program doubted the state or energy of the saddle (changed_orbitals)."], "host_crystal": {"space_group": "Cmc2_1", "a_b_c_Å": {"r²SCAN": [8.885, 5.501, 4.856], "HSE06": [8.887, 5.506, 4.857], "PBEsol": [8.92, 5.517, 4.864]}, "volume_per_atom_Å3": {"r²SCAN": 11.87, "HSE06": 11.88, "PBEsol": 11.97}, "bulk_modulus_GPa": {"r²SCAN": 134, "HSE06": 143, "PBEsol": 123}, "elastic_constants_in_r²SCAN_GPa": {"C11": 322, "C12": 78, "C13": 51, "C22": 245, "C23": 31, "C33": 338, "C44": 144, "C55": 64, "C66": 79}, "band_gap_eV": {"r²SCAN": 5.63, "HSE06": 6.59, "PBEsol": 4.95}, "gap_under_pressure_meV_per_GPa": {"r²SCAN": 66.4, "HSE06": 57.8, "PBEsol": 64.8}}, "lowest_form": {"charge": 1, "net_spin_μB": 2, "structure_in_r²SCAN": {"point_group_within_0.04_Å": "m", "in_words": "One Co lies between the sites, with 2 N at 2.25 Å and 2 O at 2.26 to 2.32 Å. The largest moments, in μB, are 1.89 on Co.", "nearest_atoms_Å": ["Co 0.00 0.00 0.00", "N 1.83 -1.27 -0.26", "N -1.84 -1.27 -0.25", "O -0.01 2.24 0.24", "O 0.00 -0.78 -2.19"]}, "Bader_charges_and_volumes_in_r²SCAN": "Co +0.76 e and 13.6 Å³; the perfect host's N -2.41 e and 17.5 Å³; the perfect host's O -1.70 e and 17.9 Å³; the perfect host's Si +3.26 e and 3.0 Å³", "elastic_dipole_eV": {"r²SCAN": [-7.4, -5.8, -4.1, 1.0, 0.0, 0.0], "HSE06": [-6.5, -4.6, -3.7, 0.9, 0.0, 0.0], "PBEsol": [-9.1, -7.6, -4.7, 0.7, 0.0, 0.0]}, "relaxation_volume_Å3": {"r²SCAN": -6.8, "HSE06": -5.3, "PBEsol": -9.2}, "relaxation_volume_with_the_Fermi_level_at_the_conduction_band_Å3": {"r²SCAN": 3.8, "HSE06": 3.9, "PBEsol": 1.2}}, "saddle": {"charge": 1, "net_spin_μB": 2, "structure_in_r²SCAN": {"point_group_within_0.04_Å": "1", "in_words": "One Co lies between the sites, with 2 O at 2.00 to 2.04 Å and 1 N at 2.37 Å. The largest moments, in μB, are 1.87 on Co.", "nearest_atoms_Å": ["Co 0.00 0.00 0.00", "O 0.19 1.42 1.39", "O 0.17 -1.74 -1.05", "N -2.19 0.42 0.81"]}, "Bader_charges_and_volumes_in_r²SCAN": "Co +0.75 e and 14.5 Å³", "elastic_dipole_eV": {"r²SCAN": [-3.4, 1.8, 0.5, 1.1, 0.2, 0.5], "HSE06": [-3.1, 1.8, 0.2, 1.1, 0.2, 0.5], "PBEsol": [-4.6, 0.3, 0.0, 0.6, 0.2, 0.4]}, "relaxation_volume_Å3": {"r²SCAN": 0.0, "HSE06": 0.0, "PBEsol": -1.4}, "relaxation_volume_with_the_Fermi_level_at_the_conduction_band_Å3": {"r²SCAN": 10.7, "HSE06": 9.3, "PBEsol": 8.9}}, "hop": {"largest_moves_between_its_ends": "Co by (0.0, -1.5, 2.4) Å", "barrier_eV": {"r²SCAN": 0.3, "HSE06": 0.26, "PBEsol": 0.26}, "migration_dipole_eV": {"r²SCAN": [4.0, 7.6, 4.6, 1.1, 0.2, 0.5], "HSE06": [3.4, 6.4, 3.9, 1.1, 0.2, 0.5], "PBEsol": [4.6, 7.8, 4.7, 0.6, 0.2, 0.4]}, "migration_volume_Å3": {"r²SCAN": 6.8, "HSE06": 5.4, "PBEsol": 7.8}, "slopes_of_the_barrier": {"meV_per_%_of_biaxial_strain": {"(0 0 1)": {"r²SCAN": -105, "HSE06": -86, "PBEsol": -112}}, "meV_per_%_of_strain_under_uniaxial_stress": {"[1 0 0]": {"r²SCAN": -11, "HSE06": -8, "PBEsol": -16}}}, "classical_rates_with_an_assumed_prefactor_of_1e13_per_s": {"at_400_°C": {"log10_of_hops_per_s": {"r²SCAN": 10.7, "HSE06": 11.0, "PBEsol": 11.1}, "factor_at_1_GPa_of_pressure": {"r²SCAN": 0.48, "HSE06": 0.56, "PBEsol": 0.43}, "range_of_the_methods_in_decades": 0.3}}}, "agreement_of_the_methods": "Each of the defect's volumes and slopes has 3 methods. Of the 7 that aren't close to zero, they differ on the sign of 1 (the volume of the saddle), and their range is a median 42% of the largest size.", "series_in_r²SCAN": {"hydrostatic_pressure": {"volume_change_%": [-1.5, 0.0, 1.5], "pressure_GPa": [1.95, 0.0, -2.08], "lowest_form": {"mean_distance_from_Co_to_its_2_nearest_N_Å": [2.215, 2.248, 2.295]}, "saddle": {"mean_distance_from_Co_to_its_2_nearest_O_Å": [1.998, 2.018, 2.048]}, "barrier_eV": [0.405, 0.302, 0.232]}, "biaxial_strain_on_(0 0 1)": {"strain_%": [-2.0, -1.0, 0.0, 1.0, 2.0], "stress_GPa": [-6.44, -3.37, 0.0, 3.68, 7.53], "volume_change_per_unit_strain": 1.76, "lowest_form": {"mean_distance_from_Co_to_its_2_nearest_N_Å": [2.18, 2.206, 2.248, 2.299, 2.35]}, "saddle": {"mean_distance_from_Co_to_its_2_nearest_O_Å": [1.976, 1.995, 2.018, 2.049, 2.067]}, "barrier_eV": [0.574, 0.425, 0.302, 0.213, 0.144]}, "uniaxial_stress_along_[1 0 0]": {"strain_%": [-1.0, 0.0, 1.0], "stress_GPa": [-2.91, 0.0, 2.94], "volume_change_per_unit_strain": 0.57, "lowest_form": {"mean_distance_from_Co_to_its_2_nearest_N_Å": [2.24, 2.248, 2.256]}, "saddle": {"mean_distance_from_Co_to_its_2_nearest_O_Å": [2.018, 2.018, 2.018]}, "barrier_eV": [0.314, 0.302, 0.291]}}, "run_times": ["r²SCAN relaxation and search for lower states of the perfect supercell, in the DFT code (160 atoms): 101 s on 8 vCPUs (AMD EPYC).", "r²SCAN relaxation and search for lower states, in the DFT code (161 atoms): 282 s on 8 vCPUs (AMD EPYC 9755).", "r²SCAN relaxations and searches for lower states under strain of the perfect supercell, in the DFT code, 3 runs (160 atoms): 156 to 574 s each on 8 vCPUs (AMD EPYC).", "r²SCAN relaxations and searches for lower states under strain, in the DFT code (161 atoms): 2,560 s on 8 vCPUs (AMD EPYC 9755).", "r²SCAN saddle search and search for lower states, in the DFT code (161 atoms): 3,816 s on 8 vCPUs (AMD EPYC 9755).", "r²SCAN saddle searches and searches for lower states under strain, in the DFT code (161 atoms): 14,713 s on 8 vCPUs (AMD EPYC 9755).", "HSE06 relaxation and search for lower states of the perfect supercell, in the DFT code (160 atoms): 24 s on one H200.", "HSE06 relaxation and search for lower states, in the DFT code (161 atoms): 41 s on one H100.", "HSE06 saddle search and search for lower states, in the DFT code (161 atoms): 51 s on one H100.", "PBEsol relaxation and search for lower states of the perfect supercell, in the DFT code (160 atoms): 53 s on 8 vCPUs (AMD EPYC).", "PBEsol relaxation and search for lower states, in the DFT code (161 atoms): 121 s on 8 vCPUs (AMD EPYC 9755).", "PBEsol saddle search and search for lower states, in the DFT code (161 atoms): 1,425 s on 8 vCPUs (AMD EPYC 9755)."]}